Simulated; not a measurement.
{"formula": "BaRu4Sb12", "space_group": "Im-3", "property": "Bader charges", "method": {"name": "r²SCAN, with Bader's analysis of the density", "program": "our DFT code", "known_error": "In our tests on over 100 crystals, our DFT code's and VASP's mean charges of an element differed by 0.01 e in the median, and by about 0.3 e at most, in perchlorates, where our DFT code's match a calculation with all the electrons."}, "notes": ["A Bader charge is not an oxidation state: in a salt it's usually smaller, and in an alloy it also counts how the atoms share the space.", "Our own script averages the atoms' charges, and gives any maximum of the density on a bond between two like atoms of a non-metal or metalloid to those atoms.", "Electrons between the atoms, as in an electride, count as an atom's unless the density has a maximum there.", "The values leave out spin–orbit coupling."], "structure": {"cell": {"a": 9.378}, "sites": [["Ba", "2a", 0, 0, 0], ["Ru", "8c", 0.25, 0.25, 0.25], ["Sb", "24g", 0, 0.1596, 0.3444]], "relaxed_in": "r²SCAN", "starting_structure": "a calculated one from the Materials Project"}, "values": {"mean_charges_e": {"Ba": 1.27, "Ru": -0.51, "Sb": 0.06}, "mean_basin_volumes_Å3": {"Ba": 25.4, "Ru": 19.7, "Sb": 25.7}}, "ground_state": {"method": "r²SCAN", "program": "our DFT code", "energy_above_hull_meV_per_atom": 0, "magnetic_order": "none"}, "notes_on_the_results": {"notes": ["The remaining notes are on the crystal's structure and ground state.", "The ground state's Fermi level lies about 1.1 eV below a gap of about 0.5 eV, with 2 holes between them for every 17 atoms."]}, "run_times": {"this_property": ["Our DFT code, r²SCAN single point with Bader charges (17 atoms, 6×6×6 k-mesh): 37 s on 4 vCPUs (AMD EPYC)."]}}